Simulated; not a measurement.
{"material": "amorphous SiO₂/largely crystalline HfO₂ with an oxide layer of P, at 3.6×10¹⁴ cations/cm²", "family": "thinner and thicker dipole layers between amorphous silica and largely crystalline hafnia", "design": {"dopant": "P", "codopant": null, "share": 50, "cations": 4}, "added_cations_1e14_per_cm2": {"P": 3.63}, "method": "Learned potentials made this structure. NEP89 quenched the two films, and PET-MAD relaxed them, and then, with every mass set to 25 u, melted the middle of the stack at 5000 K, held it at 3200 K for 4.5 ps, cooled it to 1400 K in 9 ps and then to 100 K, and relaxed it. r²SCAN at 500 eV (PAW, Γ point, dipole correction) then relaxed it for up to 12 steps, towards 0.12 eV/Å. Atoms tagged 0 stayed where the potentials put them, and those tagged 2 moved as one body. The undoped stacks' and crystalline oxides' values were calculated beforehand in the DFT code, with the same PAW files. A threshold shift is the vacuum step of a blank, which is the same stack with a layer of HfO₂, less this stack's. In trials with P alone, at eight cations a cell, no chain of bonds joined the silica to the hafnia in 3 of 16 cells. The shift of such a cell is that of two separate faces with the oxide between them, and not of a bonded gate stack. The blank's layer has as many cations as this one. What HSE06 adds to the blank is taken from a blank with eight. No cell was tested for whether bonds still join the silica to the hafnia.", "check_against_measurements": "At this dose the method failed its check. With La, Al and Y, mean shifts from the blank were 0.165 V off, where predicting no shift gives 0.166, though the three came out in the measured order. From the stack with no layer, which wasn't the check's zero, they were 0.05 V off. The measured values were interpolated or scaled from other doses, and the other elements and quantities are unchecked at this one. No measured shift was compared for P.", "limits": "There is no silicon channel, gate metal or fixed charge, and the layer was put at the interface by hand. The potentials have no explicit long-range electrostatics. PET-MAD's energies favour large dipoles more than r²SCAN's do, so it probably exaggerates differences between layers. The slab's free faces can set its gap. The melt's height is fixed by an assumed volume for each oxide, which the added thickness mostly repeats.", "note": "This is one small glass. Its step scatters from glass to glass by 0.6 to 1.2 V, depending on the layer, so only the mean of many is a prediction. A state's shares are as the DFT code divides it among the atoms, and another division would give other shares.", "zero_of_the_shifts": "The blank only adds HfO₂ to HfO₂, which should shift nothing, yet its vacuum step lies 0.21 ± 0.05 V from that of the stack with no layer, for an unknown cause. So the zero of these shifts is unsure by about that much, and those from the blank were mostly more negative than the measured ones.", "threshold_shift_of_all_cells_V": {"mean": -0.43, "standard_error": 0.091, "cells": 123, "mean_from_the_stack_with_no_layer": -0.207}, "r2SCAN": {"vacuum_step_hafnia_less_silica_eV": -1.57, "slab_gap_eV": 3.99, "highest_filled_state_shares": {"O": 0.95, "Si": 0.0, "Hf": 0.01, "P": 0.04}, "lowest_empty_state_shares": {"O": 0.39, "Si": 0.0, "Hf": 0.61, "P": 0.0}, "threshold_shift_V": -0.162, "largest_force_left_eV_per_angstrom": 0.052, "dopants": {"P": {"effective_coordination_number": 3.88, "oxygen_bond_angstrom": 1.539, "share_of_its_oxygens_on_Si": 0.12, "share_of_its_oxygens_on_Hf": 0.81}}, "Si_O_Si_bridges": 47, "oxygens_on_one_Si": 2, "O_O_bonds": 0}, "structure_from_the_learned_potentials": {"cell_angstrom": [10.5, 10.5, 28.0], "elements": "O O O O Si O O Si Si Si O O Si O O O O Si Si O O O O O Si Si O Si O O O O O Si Si Si O Si Si Si Si O O O O O O Si O O O O O O O O O O Si Si Si O O Si O O Si O O O Si O O O O O Hf O O Hf O O O O Hf O O O O O O O Hf O Hf O Hf O O Hf O O Hf Hf Hf Hf O Hf Hf O O Hf O O Hf O O O O O O Hf Hf O Hf O O O O O Hf Hf Hf O O Hf O Hf O O Hf O O O P O O O O O P O O O O O P P", "tags": "10110100000110001001000101100101011111111000110110010101111011101001000121111222212212211111221112221112111221121212212121112112121222221221122211111111111111", "positions_angstrom": [[2.429, 6.418, 10.209], [8.428, 9.501, 7.187], [1.203, 2.66, 9.408], [0.651, 6.667, 12.787], [6.46, 1.243, 5.711], [6.824, 6.528, 11.355], [7.334, 5.438, 5.428], [0.918, 10.482, 6.225], [5.293, 10.36, 7.955], [8.407, 6.592, 5.886], [3.147, 2.494, 5.794], [9.268, 4.835, 12.806], [6.322, 7.96, 10.724], [2.041, 4.934, 5.764], [6.105, 4.55, 7.677], [6.341, 0.931, 7.303], [5.169, 10.413, 9.556], [0.314, 2.493, 8.038], [7.405, 8.448, 7.883], [1.812, 10.162, 9.803], [0.814, 1.424, 6.947], [8.409, 8.034, 5.056], [5.873, 8.886, 7.494], [5.077, 5.285, 9.785], [0.693, 5.272, 6.632], [5.125, 10.392, 11.191], [5.515, 1.375, 11.724], [3.574, 0.929, 5.839], [9.287, 2.164, 8.431], [5.208, 2.729, 9.465], [3.861, 0.274, 7.315], [3.636, 10.109, 11.712], [2.281, 0.068, 5.327], [0.545, 9.525, 9.022], [1.595, 7.992, 13.005], [0.124, 5.322, 11.982], [4.447, 5.593, 12.068], [0.979, 6.542, 9.452], [9.051, 1.348, 9.81], [5.811, 5.249, 11.251], [2.088, 10.403, 11.389], [7.872, 6.982, 7.378], [10.147, 10.115, 5.276], [5.003, 0.852, 5.041], [6.228, 9.284, 11.677], [0.342, 8.02, 9.531], [0.218, 3.897, 7.296], [6.232, 2.383, 10.693], [1.793, 1.453, 11.709], [9.927, 5.966, 5.861], [1.153, 6.205, 7.859], [4.721, 7.712, 10.423], [7.592, 0.254, 5.05], [1.146, 9.341, 12.215], [3.555, 4.084, 7.804], [7.495, 1.521, 10.156], [3.048, 7.593, 12.49], [6.548, 3.815, 11.429], [0.866, 2.578, 11.03], [6.264, 4.364, 6.046], [3.645, 6.782, 11.238], [9.719, 10.379, 9.504], [10.426, 5.697, 10.398], [4.898, 4.13, 8.718], [9.822, 2.06, 11.051], [6.743, 2.852, 5.596], [3.355, 4.049, 6.179], [1.04, 3.97, 11.862], [0.94, 9.397, 7.429], [4.732, 4.597, 5.49], [8.635, 9.6, 5.578], [7.328, 8.336, 9.505], [4.522, 9.554, 21.144], [7.93, 9.02, 17.266], [1.281, 3.627, 16.83], [3.12, 2.177, 17.043], [9.787, 4.573, 17.404], [7.291, 0.807, 22.904], [1.993, 9.552, 20.938], [0.751, 2.554, 22.526], [7.29, 7.81, 22.915], [8.375, 7.747, 19.407], [7.29, 4.303, 22.91], [4.847, 4.308, 22.952], [4.858, 0.884, 16.695], [4.847, 7.802, 22.955], [4.526, 2.556, 21.139], [3.158, 7.908, 19.273], [6.018, 0.98, 18.579], [8.4, 6.134, 17.383], [3.214, 4.143, 19.168], [5.072, 9.54, 17.491], [5.996, 2.554, 22.532], [9.769, 9.553, 21.147], [4.448, 4.426, 17.432], [8.419, 4.366, 19.321], [7.017, 2.775, 18.749], [4.848, 0.806, 22.955], [7.242, 6.063, 20.955], [5.994, 9.554, 22.536], [8.932, 0.878, 16.504], [3.113, 6.038, 17.49], [7.574, 2.25, 15.515], [0.745, 6.054, 22.528], [1.846, 2.669, 18.771], [1.826, 9.438, 18.873], [8.526, 0.689, 19.049], [3.407, 7.804, 21.424], [5.99, 6.055, 22.536], [0.589, 4.388, 19.052], [4.049, 7.906, 15.495], [8.654, 7.806, 21.437], [3.448, 10.371, 15.347], [7.24, 9.556, 20.951], [7.025, 6.029, 18.843], [4.524, 6.056, 21.136], [10.103, 4.308, 22.957], [9.128, 2.573, 14.145], [2.044, 7.807, 22.902], [2.674, 0.776, 19.233], [9.77, 6.058, 21.143], [1.654, 6.108, 18.833], [6.784, 9.518, 18.743], [0.573, 7.864, 19.204], [3.41, 4.305, 21.42], [5.776, 2.858, 16.896], [1.872, 2.291, 14.693], [1.997, 2.557, 20.938], [5.848, 7.721, 19.061], [2.044, 4.301, 22.895], [4.411, 7.601, 17.548], [3.412, 0.804, 21.421], [8.658, 4.306, 21.435], [10.104, 0.806, 22.955], [9.773, 2.558, 21.143], [0.749, 9.552, 22.528], [0.349, 6.343, 17.274], [8.661, 0.806, 21.432], [2.044, 0.802, 22.892], [9.784, 4.742, 15.27], [9.494, 7.851, 17.79], [1.994, 6.061, 20.942], [10.101, 7.802, 22.959], [7.246, 2.56, 20.949], [2.948, 8.954, 15.513], [7.425, 4.156, 14.538], [1.764, 8.505, 14.575], [5.833, 4.316, 19.068], [8.26, 3.181, 17.174], [3.465, 4.11, 15.626], [9.573, 0.711, 17.856], [10.425, 9.898, 17.891], [6.196, 0.884, 15.298], [2.362, 8.856, 16.972], [5.646, 6.01, 17.194], [0.054, 1.802, 18.266], [8.931, 4.114, 14.174], [2.356, 3.062, 15.827]]}, "structure_after_r2SCAN": {"cell_angstrom": [10.5, 10.5, 28.0], "elements": "O O O O Si O O Si Si Si O O Si O O O O Si Si O O O O O Si Si O Si O O O O O Si Si Si O Si Si Si Si O O O O O O Si O O O O O O O O O O Si Si Si O O Si O O Si O O O Si O O O O O Hf O O Hf O O O O Hf O O O O O O O Hf O Hf O Hf O O Hf O O Hf Hf Hf Hf O Hf Hf O O Hf O O Hf O O O O O O Hf Hf O Hf O O O O O Hf Hf Hf O O Hf O Hf O O Hf O O O P O O O O O P O O O O O P P", "tags": "10110100000110001001000101100101011111111000110110010101111011101001000121111222212212211111221112221112111221121212212121112112121222221221122211111111111111", "positions_angstrom": [[2.438, 6.356, 10.181], [8.428, 9.501, 7.187], [1.214, 2.668, 9.392], [0.541, 6.674, 12.64], [6.46, 1.243, 5.711], [6.828, 6.524, 11.347], [7.334, 5.438, 5.428], [0.918, 10.482, 6.225], [5.293, 10.36, 7.955], [8.407, 6.592, 5.886], [3.147, 2.494, 5.794], [9.177, 4.791, 12.604], [6.32, 7.955, 10.719], [2.041, 4.934, 5.764], [6.105, 4.55, 7.677], [6.341, 0.931, 7.303], [5.18, 10.411, 9.554], [0.314, 2.493, 8.038], [7.405, 8.448, 7.883], [1.85, 10.198, 9.743], [0.814, 1.424, 6.947], [8.409, 8.034, 5.056], [5.873, 8.886, 7.494], [5.073, 5.275, 9.793], [0.693, 5.272, 6.632], [5.13, 10.385, 11.187], [5.512, 1.373, 11.713], [3.574, 0.929, 5.839], [9.287, 2.164, 8.431], [5.218, 2.722, 9.448], [3.861, 0.274, 7.315], [3.638, 10.091, 11.696], [2.281, 0.068, 5.327], [0.567, 9.527, 9.02], [1.498, 7.982, 12.85], [0.065, 5.3, 11.863], [4.456, 5.605, 12.07], [0.995, 6.536, 9.432], [9.061, 1.336, 9.804], [5.816, 5.244, 11.256], [2.108, 10.422, 11.331], [7.872, 6.982, 7.378], [10.147, 10.115, 5.276], [5.003, 0.852, 5.041], [6.225, 9.275, 11.678], [0.397, 8.024, 9.555], [0.218, 3.897, 7.296], [6.237, 2.373, 10.676], [1.84, 1.471, 11.666], [9.927, 5.966, 5.861], [1.153, 6.205, 7.859], [4.719, 7.705, 10.409], [7.592, 0.254, 5.05], [1.113, 9.364, 12.095], [3.555, 4.084, 7.804], [7.506, 1.507, 10.162], [2.971, 7.575, 12.414], [6.547, 3.806, 11.412], [0.88, 2.577, 11.008], [6.264, 4.364, 6.046], [3.643, 6.76, 11.206], [9.735, 10.37, 9.497], [10.399, 5.654, 10.281], [4.898, 4.13, 8.718], [9.846, 2.043, 11.036], [6.743, 2.852, 5.596], [3.355, 4.049, 6.179], [1.03, 3.983, 11.823], [0.94, 9.397, 7.429], [4.732, 4.597, 5.49], [8.635, 9.6, 5.578], [7.33, 8.34, 9.505], [4.371, 9.459, 20.861], [7.824, 8.921, 16.973], [1.185, 3.558, 16.58], [3.006, 2.091, 16.785], [9.665, 4.462, 17.153], [7.14, 0.713, 22.621], [1.842, 9.458, 20.655], [0.6, 2.46, 22.244], [7.14, 7.715, 22.633], [8.238, 7.667, 19.116], [7.14, 4.208, 22.627], [4.697, 4.214, 22.67], [4.755, 0.795, 16.428], [4.696, 7.708, 22.672], [4.376, 2.462, 20.856], [3.022, 7.811, 18.999], [5.902, 0.891, 18.307], [8.285, 6.025, 17.118], [3.078, 4.066, 18.888], [4.996, 9.449, 17.206], [5.845, 2.46, 22.25], [9.618, 9.459, 20.864], [4.322, 4.347, 17.14], [8.276, 4.27, 19.042], [6.88, 2.685, 18.472], [4.698, 0.712, 22.672], [7.091, 5.968, 20.672], [5.844, 9.459, 22.253], [8.822, 0.774, 16.211], [3.0, 5.953, 17.197], [7.46, 2.146, 15.242], [0.595, 5.96, 22.246], [1.724, 2.576, 18.496], [1.682, 9.347, 18.612], [8.414, 0.585, 18.754], [3.257, 7.71, 21.141], [5.84, 5.961, 22.253], [0.458, 4.29, 18.796], [3.95, 7.86, 15.217], [8.504, 7.712, 21.154], [3.332, 10.323, 15.096], [7.09, 9.461, 20.668], [6.888, 5.938, 18.556], [4.374, 5.962, 20.853], [9.952, 4.214, 22.674], [8.994, 2.49, 13.851], [1.893, 7.713, 22.619], [2.554, 0.678, 18.958], [9.62, 5.963, 20.86], [1.539, 6.008, 18.544], [6.684, 9.414, 18.452], [0.44, 7.762, 18.917], [3.26, 4.211, 21.138], [5.661, 2.767, 16.61], [1.711, 2.172, 14.469], [1.847, 2.462, 20.655], [5.716, 7.626, 18.788], [1.893, 4.207, 22.612], [4.297, 7.526, 17.277], [3.262, 0.71, 21.138], [8.508, 4.212, 21.153], [9.953, 0.711, 22.673], [9.623, 2.464, 20.86], [0.598, 9.458, 22.245], [0.236, 6.228, 17.0], [8.51, 0.711, 21.15], [1.893, 0.708, 22.609], [9.692, 4.609, 15.037], [9.373, 7.743, 17.503], [1.844, 5.966, 20.659], [9.951, 7.708, 22.677], [7.095, 2.466, 20.666], [2.853, 8.904, 15.28], [7.321, 4.097, 14.306], [1.616, 8.468, 14.426], [5.693, 4.227, 18.778], [8.144, 3.055, 16.911], [3.347, 3.997, 15.327], [9.459, 0.615, 17.564], [10.313, 9.805, 17.607], [6.098, 0.765, 15.045], [2.314, 8.789, 16.75], [5.527, 5.923, 16.904], [-0.066, 1.714, 17.97], [8.818, 4.028, 13.936], [2.236, 2.964, 15.566]]}, "run_times": ["melt and quench of 2 cells with the learned potential PET-MAD, 64 runs (158 atoms): 2,179 to 6,415 s each on 4 vCPUs (AMD EPYC, Intel Xeon).", "r²SCAN relaxation, 128 runs (158 atoms): 103 to 735 s each on 16 vCPUs (AMD EPYC, Intel Xeon).", "HSE06 single point, 4 runs (158 atoms): 361 to 470 s each on 16 vCPUs (AMD EPYC)."]}